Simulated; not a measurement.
{"formula": "Sc3Pt", "space_group": "Cmcm", "property": "orbital make-up of the electronic states", "method": {"name": "r²SCAN, with Löwdin's projections of the states", "program": "our DFT code", "known_error": "In our tests on 61 crystals, our DFT code and VASP agreed within 0.05 eV on a centre and 1 point on a share nine times in ten, but another choice of orbitals often changes a share by 10 to 60% of itself, and typically moves a centre by 0.1 eV, or by 0.3 for an early metal's d and 0.7 for a metal's p."}, "notes": ["Our DFT code projects the states on free atoms' orbitals, made orthogonal by Löwdin's method, and our own script averages over energy, so counts and shares are approximate.", "A shell's centre is the mean energy of the middle 80% of its filled states, over all its element's atoms, and its marks are the means around their 10% and 90% points. Its count includes its share of the bonds, so a formally empty shell has one too.", "Energies are from the Fermi level, and states are counted down to −12 eV, or −17 for Sc 3d. A shell may have gaps between its marks, so its centre is a mean and needn't be a level. Weight in a distant band can pull a mark far out, and the centre too.", "Densities of states are of both spins, and are converged to about 5%, except beside narrow peaks and in dips. Those at the Fermi level are averaged over about 0.1 eV, so beside a steep edge they take in its tail.", "The rest of the states lies in shells that aren't named, such as most elements' outer s, or in no orbital, as between the atoms. Most metals' empty p shells aren't projected on, so their neighbours' counts and shares take in part of that weight.", "The d shell of Sc is wide enough to take in part of the neighbours' states, so its weight in the filled states and at the Fermi level can be too high.", "These states are calculated without spin–orbit coupling, which would split Pt 5d."], "caution": "The crystal's structure or ground state is in some doubt; see the notes after the results.", "structure": {"cell": {"a": 3.466, "b": 11.53, "c": 8.731}, "sites": [["Sc", "4c", 0, 0.0618, 0.25], ["Sc", "8f", 0, 0.3627, 0.061], ["Pt", "4c", 0, 0.7512, 0.25]], "relaxed_in": "r²SCAN", "starting_structure": "a calculated one from the Alexandria database"}, "values": {"filled_shells": {"Sc 3d": {"electrons_per_atom": 1.8, "centre_eV": -1.51, "lower_mark_eV": -4.2, "upper_mark_eV": -0.2}, "Pt 5d": {"electrons_per_atom": 9.0, "centre_eV": -3.99, "lower_mark_eV": -4.5, "upper_mark_eV": -3.1}}, "states_at_the_fermi_level_per_eV_per_atom": 0.9, "mean_states_per_eV_per_atom_in_ranges_from_the_fermi_level": {"−1.5 to 0 eV": 0.78, "−0.3 to 0 eV": 1.13, "0 to 0.3 eV": 0.83, "0 to 1.5 eV": 1.22}, "shares_at_the_fermi_level_percent": {"Sc 3d": 73, "Pt 5d": 3, "the rest": 24}, "states_at_the_fermi_level_per_eV_per_atom_of_its_element": {"Sc 3d": 0.87, "Pt 5d": 0.12}}, "ground_state": {"method": "r²SCAN", "program": "our DFT code", "energy_above_hull_meV_per_atom": 52, "magnetic_order": "ferromagnetic", "kind_of_order_is_decided_in_this_method": false}, "notes_on_the_results": {"notes": ["Within 1.5 eV of the Fermi level the density of states, per eV and atom and averaged over about 0.1 eV, is highest (1.58) at +0.70 eV. Within 1.5 eV of the Fermi level it is lowest (0.43) at the lower end of that range.", "The remaining notes are on the crystal's structure and ground state.", "Another structure of this formula, one built by analogy with a form of Lu₃Pt, in space group Pnma, lies 29 meV per atom below the crystal.", "The magnetic order is undecided, since the lowest states are too close to rank with confidence. DFT often gives a metal weak moments that the real one lacks, so this one's may not be real."]}, "run_times": {"this_property": ["Our DFT code, r²SCAN single point with density of states (8 atoms, 484 k-points, 3,200-point k-mesh for the density of states, spin-polarised): 82 s on 16 vCPUs (Intel Xeon)."]}}